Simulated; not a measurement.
{"formula": "Y2Cr4Co3C3", "space_group": "C2/c", "property": "relaxed structure and formation energy", "method": {"name": "r²SCAN", "program": "dft", "known_error": "On magnetic metals in our tests, it missed measured formation enthalpies by 0.08 eV per atom and volumes by 2% on average. Its competing phases and elements may have used any of our builds. Put on one zero, their energies agreed within 0.13 meV per atom in nine of ten, but about one magnetic run in fifty ended in another state."}, "notes": ["A learned potential took the relaxation's first steps, and DFT finished it. No distortion of lower symmetry was looked for, except any that an order of spins or orbitals brings, so the crystal may be unstable against one.", "The hull is built from a list of measured and predicted phases of these elements, in the same method. Most of those were relaxed by a learned potential and then loosely by DFT, which in a few left the potential's cell as it was.", "In our tests the cohesive energies of 22 transition metals missed by 0.4 eV per atom on average, and a compound carries its elements' errors in proportion.", "The states at the Fermi level are averaged over about 0.1 eV.", "A label such as Cr1 counts that element's sites, in the structure's order.", "Our list of phases has no other structure of this formula, so none was compared.", "r²SCAN puts the magnetic metals Cr, Fe and Co too low in energy beside many of their compounds, so one that has been made can seem unstable, most of all where that element is among its competing phases. In our tests, the formation energies of CoSb, Co₂P, Zr₂Co, HfCo₂, FeGe, FeSi and Cr₃Si lay about 0.1 to 0.2 eV per atom above measured ones, but those of Pt's alloys with Cr or Fe (CrPt₃, FePt, FePt₃ and Fe₃Pt) lay about as far below.", "r²SCAN can give a metal moments that are too large, or that the real one lacks, and can choose the wrong order."], "structure": {"cell": {"a": 8.942, "b": 5.186, "c": 13.483, "beta": 103.63}, "sites": [["Y", "8f", 0.0357, 0.0802, 0.8741], ["Cr", "8f", 0.1101, 0.4046, 0.0765], ["Cr", "8f", 0.2293, 0.4224, 0.4237], ["Co", "4e", 0, 0.4197, 0.25], ["Co", "8f", 0.2499, 0.3368, 0.7503], ["C", "4c", 0.25, 0.25, 0], ["C", "8f", 0.0901, 0.2703, 0.5]], "relaxed_in": "r²SCAN", "before_relaxation": {"source": "a calculated one from the Open Quantum Materials Database", "space_group": "C2/c", "cell": {"a": 8.942, "b": 5.174, "c": 13.026, "beta": 103.8}, "sites": [["Y", "8f", 0.0358, 0.0809, 0.8715], ["Cr", "8f", 0.1105, 0.403, 0.0783], ["Cr", "8f", 0.2297, 0.423, 0.4216], ["Co", "4e", 0, 0.4156, 0.25], ["Co", "8f", 0.2493, 0.3356, 0.7501], ["C", "4c", 0.25, 0.25, 0], ["C", "8f", 0.0897, 0.2697, 0.4998]]}}, "values": {"formation_energy_eV_per_atom": -0.086, "energy_above_hull_meV_per_atom": 136, "cohesive_energy_eV_per_atom": 5.02, "band_gap_eV": 0.0, "states_at_fermi_level_per_eV_per_atom": 0.53, "unenhanced_sommerfeld_coefficient_mJ_per_K2_per_mol_of_atoms": 1.26, "density_g_per_cm3": 6.54, "volume_Å3_per_atom": 12.66, "magnetic_order": "ferromagnetic", "kind_of_order_is_decided_in_this_method": true, "net_moment_μB_per_formula_unit": 11.05, "dimensions_of_bonding": 3, "is_polar": false, "nearest_neighbours_Å": {"Cr–C": 1.96, "Y–C": 2.41, "Co–Co": 2.57}, "neighbours": {"Y": "3 C (1 at 2.41, 1 at 2.45 and 1 at 2.46 Å), 8 Cr at 2.97 to 3.14 Å, 6 Co at 2.98 to 3.12 Å and 1 Y at 3.26 Å", "Cr1 and Cr2": "3 C at 1.96 to 1.97 Å, 5 Cr at 2.68 to 3.05 Å, 3 Co at 2.69 to 2.75 Å and 4 Y at 2.97 to 3.14 Å", "Co1 and Co2": "4 Co at 2.57 to 2.60 Å, 4 Cr at 2.69 to 2.75 Å and 4 Y at 2.98 to 3.12 Å", "C1 and C2": "4 Cr at 1.96 to 1.97 Å and 2 Y at 2.41 to 2.46 Å [CCr₄Y₂ octahedron, angles 84 to 102°]"}, "lowest_mixture_of_other_formulas": [{"formula": "YCoC2", "space_group": "Cc", "share_of_atoms": 0.367, "formation_energy_eV_per_atom": -0.387, "structure_is_by_analogy": true}, {"formula": "Cr", "share_of_atoms": 0.333}, {"formula": "YCoC", "space_group": "P4_2/mmc", "share_of_atoms": 0.2, "formation_energy_eV_per_atom": -0.37, "structure_is_from": "the Materials Project"}, {"formula": "YCo11", "space_group": "I4_1/amd", "share_of_atoms": 0.1, "formation_energy_eV_per_atom": -0.06, "structure_is_from": "our own calculations"}], "energy_above_that_mixture_meV_per_atom": 136}, "notes_on_the_results": {"notes": ["Through its 3 C, Y shares edges with 1 Y and 2 Cr, and corners with 1 Y (Y–C–Y 180°) and 8 Cr. Through its 3 C, each Cr shares edges with 1 Y and 2 Cr, and corners with 4 Y and 5 Cr (Cr–C–Cr 94 to 180°). That count leaves out Co.", "The formation energy is relative to hcp Y (ferromagnetic in r²SCAN, unlike the real metal; the moments lower that metal by about 40 meV per Y atom), antiferromagnetic bcc Cr, ferromagnetic fcc Co (lower in r²SCAN than its usual form) and graphite."]}, "run_times": {"relaxation_and_ground_state": ["The learned potential PET-OMat, first guess at the structure, which DFT may not use (24 atoms): 12 s on 4 vCPUs (AMD EPYC).", "r²SCAN single point (24 atoms, 36 k-points, spin-polarised): 46 s on 4 vCPUs (Intel Xeon).", "r²SCAN single point, 40 runs: from 17 s (24 atoms, 96 k-points, spin-polarised, light settings) to 9.6 min (48 atoms, 60 k-points, spin-polarised, light settings) on 16 vCPUs (Intel Xeon), summing to 57 min.", "r²SCAN relaxation, 3 runs (24 atoms, spin-polarised): from 1.9 min (144 k-points, 7 steps) to 2.9 min (147 k-points, 7 steps) on 16 vCPUs (Intel Xeon), summing to 6.9 min.", "r²SCAN single point, 3 runs (24 atoms, 120 k-points, spin-polarised, light settings): 2.2 to 10 min each on 16 vCPUs (Intel Xeon), summing to 16 min.", "r²SCAN single point with band energies (24 atoms, 300 k-points, bands at 203 k-points, spin-polarised): 3.8 min on 16 vCPUs (Intel Xeon).", "Together these used 22 vCPU-hours."]}}